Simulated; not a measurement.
{"formula": "MnAuSn", "space_group": "F-43m", "property": "vacancy", "of": {"defect": "Mn vacancy", "charge": 0}, "method": {"name": "r²SCAN supercell, relaxed in a fixed cell", "program": "dft", "known_error": "In 25 pure metals the vacancy's energy was 0.3 eV from the measured one on average and up to 1.1 eV off; no alloy or metallic compound was checked, and of magnetic compounds only two oxides, whose O vacancies were 0.3 and 0.9 eV too high."}, "notes": ["It is in a ferromagnetic supercell of 48 atoms that repeats every 11.0 Å.", "In the compound the chemical potential of Mn is at most its element's, and wherever it is lower, the vacancy costs less by as much.", "The values leave out spin–orbit coupling.", "The remaining notes are on the crystal's structure and ground state.", "r²SCAN can give a metal moments that are too large, or that the real one lacks, and can choose the wrong order.", "r²SCAN's large moments on Mn made several metals' volumes over 5% too large in our tests."], "structure": {"cell": {"a": 6.344}, "sites": [["Mn", "4a", 0, 0, 0], ["Au", "4c", 0.25, 0.25, 0.25], ["Sn", "4b", 0.5, 0.5, 0.5]], "relaxed_in": "r²SCAN", "starting_structure": "a calculated one from the Materials Project"}, "values": {"formation_energy_with_its_atom_put_in_its_element_eV": 1.28, "the_same_with_no_atom_moved_eV": 1.32, "element_as": "antiferromagnetic δ-Mn (space group Im-3m, lower in r²SCAN than its usual form)", "change_of_net_moment_muB": -5.0}, "ground_state": {"method": "r²SCAN", "program": "dft", "energy_above_hull_meV_per_atom": 0, "magnetic_order": "ferromagnetic"}, "notes_on_the_results": {"notes": ["Relaxing moves the nearest atoms: 4 Au by 0.04 Å outwards; 6 Sn by 0.05 Å inwards.", "A learned potential (PET-OMat) gave DFT its first guess, and found no other low minimum by pushing the atoms around this vacancy."]}, "run_times": {"this_property": ["The learned potential PET-OMat, relaxations of a supercell with a vacancy (47 atoms, 1 defect position): 30 s on 16 vCPUs (AMD EPYC).", "r²SCAN relaxation in a fixed cell, 2 runs (3×3×3 k-mesh, spin-polarised, 3 steps): 44 s (48 atoms) and 50 s (47 atoms) on 16 vCPUs (Intel Xeon).", "r²SCAN single point, 2 runs (3 atoms, spin-polarised): 8 s (432 k-points) and 21 s (3,456 k-points) on 4 vCPUs (Intel Xeon).", "r²SCAN single point, 2 runs (47 atoms, spin-polarised): 50 s (3×3×3 k-mesh) and 5.0 min (6×6×6 k-mesh) on 16 vCPUs (Intel Xeon).", "Together these used 2.1 vCPU-hours.", "Its runs, timed or not, include those on the perfect crystal, but not any shared ones behind its element's energy."]}}